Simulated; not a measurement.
{"property": "hyperfine couplings of a paramagnetic defect, as ESR and ENDOR would see them", "host": "quartz-type GeO₂", "formula": "GeO2", "defect": "Al on a site of Ge", "symbol": "Al_Ge", "charge": 1, "spin_S": "1", "method": "Every coupling is calculated by DFT, and not measured, in the plane-wave PAW program VASP 6.6.1 (a patched build), with the tensors as in Szász, Hornos, Marsman and Gali (Phys. Rev. B 88, 075202). Each is under its method's name: the screened hybrid HSE06; DD-PBE0, an unscreened hybrid with a share of 1/ε∞ = 0.339 of exact exchange (with ε∞ from r²SCAN in our DFT code); the meta-GGA r²SCAN; or the GGA PBEsol. With less exact exchange a trapped carrier tends to spread further. The cell has 126 sites, on r²SCAN's lattice from our DFT code, with the Γ point alone, a cutoff of 400 eV and the PAW files Al_GW, Ge_d_GW and O. The starting structure and the spin came from an earlier search over sites, shapes and spins, in r²SCAN and HSE06 in our DFT code. HSE06 relaxed it at that spin, aiming at forces under 0.05 eV/Å. Each method was then made self-consistent at that one structure and spin, from HSE06's orbitals. The contact term includes VASP's perturbative term for the core's polarisation at O, which VASP finds with a GGA's potential in every method. It leaves out the frozen core's polarisation at Al and Ge. No zero-field splitting is given, since this method can't give one for spins on heavier atoms or on separate anions. The calculation is scalar-relativistic, with no spin–orbit coupling, and so has no g shift and no orbital term. It has no vibrations either. Nuclear spins, moments and abundances are from EasySpin's table, after Stone (IAEA INDC(NDS)-0658 and 0650).", "lab_check": "For nuclei other than transition-metal guests' own, the method passed its check against 73 measured couplings of 45 centres: HSE06's median error in a coupling's size was 7%, with 65 within 30%. DD-PBE0's was 7%, r²SCAN's 10% and PBEsol's 19%. HSE06's median error in 16 measured quadrupole couplings' sizes was 8%, and 58 of 71 centres had the point group of their source's model. Signs weren't checked, and many of the measured values were read from abstracts or from others' tables. Another 8 measured centres have no finished calculation.", "known_error": "In tests in HSE06 on a few centres, the largest coupling of the atom with the most spin changed by up to 7% in a cell twice as large (5 centres, in SiC, AlN, Si₃N₄ and HfO₂), by up to 3% with a higher cutoff and finer grids (9 centres), and by under 1% when relaxed further (10). In the first two of those tests, weaker couplings changed by up to 11% and 6%. All of those were at the Γ point. For five more centres in smaller cells of InGaZnO₄, In₂O₃ and ZnO, three of them at a mean-value point, the higher cutoff and finer grids changed none by over 4%. In narrower gaps the spin reaches further, and the errors are larger: for Se⁺ in Si, in PBEsol, 512 sites on a mesh changed the nearest Si's coupling by about 20%, and a weaker one by over a factor of two. Each PAW file was tested on a few small radicals or free ions, against all-electron X2C in PySCF in the same functional, with the coupling's operator by our own code. Each isotope below has VASP's error in a for the worst test with s-like spin, and for the worst with pure p or d spin, whose a comes from polarisation alone, where there was such a test. Those errors are percentages of the all-electron HSE06 value, and a positive one lies on the side away from zero. With p or d spin, much of r²SCAN's and PBEsol's difference from HSE06 in a is this error in the core's treatment, so b and the atoms' spins compare the functionals more fairly. The field gradients weren't tested in that way. Quadrupole couplings of B, Zn, Ga, Ge and In may be somewhat off. Searching 61 defects again, with three times the random moves, found a lower state at 7 of their 183 stable charges (4%).", "definitions": "Couplings are for H = S·A·I, with the state's whole spin S, and include the sign of the isotope's magnetic moment. The isotropic part a is the contact term. The axial part b is half of the dipolar principal value of largest size, so an axial tensor has a + 2b along its axis and a − b across it. At g = 2, 28.0 MHz splits a line by 1 mT. Vzz is the electric field gradient's principal value of largest size, and η is |Vxx − Vyy|/|Vzz|. In the methods other than HSE06, b and Vzz are from the principal values whose axes lie nearest to HSE06's. An atom's spin is the net spin, in electrons, of all the space that is nearer to it than to any other atom, so a vacancy's is shared among its neighbours. The parts by angular momentum are those within its PAW sphere, which misses much of a diffuse orbital and can take in some of a neighbour's. Places are in Å from the defect's middle. They and the axes are in the Cartesian frame of the primitive cell below. A small v is a vacancy.", "notes": ["The quadrupole coupling of Al may be somewhat too small, through its PAW file."], "structure_in_HSE06": {"in_words": "One Al lies on a 4-fold site of Ge, with 4 O at 1.68 to 1.84 Å.", "atoms_as_element_x_y_z_spin": ["Al 0.00 0.00 0.00 -0.02", "O -0.81 -0.41 -1.42 0.07", "O 0.05 -0.90 1.42 0.07", "O -0.50 1.64 0.66 0.87", "O 1.68 0.39 -0.64 0.87"]}, "spin_on_all_atoms_by_element": {"HSE06": {"Al": -0.02, "Ge": -0.03, "O": 2.04}, "DD-PBE0": {"Al": -0.01, "Ge": -0.02, "O": 2.04}, "r²SCAN": {"Al": -0.02, "Ge": -0.04, "O": 2.06}, "PBEsol": {"Al": -0.01, "Ge": -0.03, "O": 2.04}}, "isotopes": {"²⁷Al": {"I": "5/2", "γ/2π_MHz/T": 11.103, "Q_barn": 0.1466, "natural_abundance_percent": 100.0, "tests_on_radicals": {"with s-like spin": {"all_electron_a_in_HSE06_MHz": 640, "VASP's_error_percent": {"HSE06": -1, "r²SCAN": -5, "PBEsol": 0}}, "with pure p spin": {"all_electron_a_in_HSE06_MHz": -118, "VASP's_error_percent": {"HSE06": 4, "r²SCAN": 11, "PBEsol": -4}}, "VASP's_error_in_b_in_HSE06_percent": 0}}, "¹⁷O": {"I": "5/2", "γ/2π_MHz/T": -5.774, "Q_barn": -0.0256, "natural_abundance_percent": 0.038, "tests_on_radicals": {"with s-like spin": {"all_electron_a_in_HSE06_MHz": -275, "VASP's_error_percent": {"HSE06": 3, "r²SCAN": 15, "PBEsol": 6}}, "with pure p spin": {"all_electron_a_in_HSE06_MHz": -58.8, "VASP's_error_percent": {"HSE06": 5, "r²SCAN": 69, "PBEsol": 19}}, "VASP's_error_in_b_in_HSE06_percent": 2}}, "⁷³Ge": {"I": "9/2", "γ/2π_MHz/T": -1.49, "Q_barn": -0.19, "natural_abundance_percent": 7.73, "tests_on_radicals": {"with s-like spin": {"all_electron_a_in_HSE06_MHz": -209, "VASP's_error_percent": {"HSE06": -3, "r²SCAN": -4, "PBEsol": 0}}, "with pure p spin": {"all_electron_a_in_HSE06_MHz": -60.2, "VASP's_error_percent": {"HSE06": -12, "r²SCAN": -18, "PBEsol": 1}}, "VASP's_error_in_b_in_HSE06_percent": -1}}}, "about_the_shells": "No symmetry was imposed on the runs. The approximate point group has those of the crystal's operations that keep the nearby atoms within 0.07 Å (0.2 Å in a flexible network, if its bonds match), and the main spins and their couplings within 15%, in HSE06 or on a mesh if one was run. Spins and tensors are averaged over it, since the supercell and its k-point often have less symmetry than the defect. Where they split like nuclei by more than that, the group found is too low. A shell is the nuclei of one element that lie about as far from the defect's middle and whose principal values match within about 5% of the largest, by symmetry or by chance. Its values are their mean, and its place, neighbours and axis are those of one of them. Only the defect's own atoms, those with the most spin and the most strongly coupled are given, and none that lies nearly as close to the defect's image in the next cell. The values are for one frozen structure, whose spin can be gathered on fewer atoms than ESR finds. A real centre that hops or tunnels between like distortions shows their average, and one on another of the host's sites may differ.", "approximate_point_group": "C2", "shells": [{"nucleus": "²⁷Al", "count": 1, "role": "the defect's own", "place_Å": "0.00 0.00 0.00", "from_the_nearest_atom_with_the_most_spin_Å": 1.84, "neighbours": "4 O at 1.68 to 1.84 Å", "spin_on_each_atom": {"HSE06": -0.017, "DD-PBE0": -0.015, "r²SCAN": -0.022, "PBEsol": -0.015}, "spin_in_its_sphere_in_HSE06": {"s": -0.006, "p": -0.013, "d": -0.003}, "isotropic_a_MHz": {"HSE06": -24.8, "DD-PBE0": -25.0, "r²SCAN": -25.1, "PBEsol": -19.9}, "axial_b_MHz": {"HSE06": -0.81, "DD-PBE0": -0.82, "r²SCAN": -0.58, "PBEsol": -0.28}, "principal_values_in_HSE06_MHz": [-26.4, -24.3, -23.7], "axis_of_b_in_HSE06": "0.53 -0.31 0.79", "quadrupole_coupling_eQVzz/h_MHz": {"HSE06": -18.7, "DD-PBE0": -19.4, "r²SCAN": -16.7, "PBEsol": -15.5}, "η_in_HSE06": 0.37}, {"nucleus": "¹⁷O", "count": 2, "role": "the one with the most spin in HSE06", "place_Å": "1.68 0.39 -0.64", "neighbours": "1 Al at 1.84 Å and 1 Ge at 1.86 Å", "spin_on_each_atom": {"HSE06": 0.868, "DD-PBE0": 0.917, "r²SCAN": 0.743, "PBEsol": 0.582}, "spin_in_its_sphere_in_HSE06": {"s": 0.013, "p": 0.69}, "isotropic_a_MHz": {"HSE06": -25.1, "DD-PBE0": -29.3, "r²SCAN": -43.6, "PBEsol": -10.1}, "core's_part_of_a_in_HSE06_MHz": 54.5, "axial_b_MHz": {"HSE06": -64.3, "DD-PBE0": -67.5, "r²SCAN": -55.7, "PBEsol": -42.1}, "principal_values_in_HSE06_MHz": [-154, 40.3, 38.3], "axis_of_b_in_HSE06": "0.46 -0.52 0.72", "quadrupole_coupling_eQVzz/h_MHz": {"HSE06": -13.5, "DD-PBE0": -14.5, "r²SCAN": -10.9, "PBEsol": -7.04}, "η_in_HSE06": 0.67}, {"nucleus": "¹⁷O", "count": 2, "place_Å": "-0.81 -0.41 -1.42", "from_the_nearest_atom_with_the_most_spin_Å": 2.72, "neighbours": "1 Al at 1.68 Å and 1 Ge at 1.72 Å", "spin_on_each_atom": {"HSE06": 0.073, "DD-PBE0": 0.047, "r²SCAN": 0.127, "PBEsol": 0.162}, "spin_in_its_sphere_in_HSE06": {"s": 0.002, "p": 0.066}, "isotropic_a_MHz": {"HSE06": -4.13, "DD-PBE0": -3.59, "r²SCAN": -8.53, "PBEsol": -4.76}, "core's_part_of_a_in_HSE06_MHz": 5.33, "axial_b_MHz": {"HSE06": -3.85, "DD-PBE0": -2.57, "r²SCAN": -6.51, "PBEsol": -7.93}, "principal_values_in_HSE06_MHz": [-11.8, -2.77, 2.22], "axis_of_b_in_HSE06": "0.34 0.94 -0.04", "quadrupole_coupling_eQVzz/h_MHz": {"HSE06": -5.35, "DD-PBE0": -5.57, "r²SCAN": -4.77, "PBEsol": -4.67}, "η_in_HSE06": 0.19}, {"nucleus": "¹⁷O", "count": 2, "place_Å": "2.45 0.83 -3.24", "from_the_nearest_atom_with_the_most_spin_Å": 2.74, "neighbours": "2 Ge at 1.72 to 1.76 Å", "spin_on_each_atom": {"HSE06": 0.04, "DD-PBE0": 0.028, "r²SCAN": 0.062, "PBEsol": 0.077}, "spin_in_its_sphere_in_HSE06": {"s": 0.001, "p": 0.037}, "isotropic_a_MHz": {"HSE06": -2.2, "DD-PBE0": -2.51, "r²SCAN": -3.33, "PBEsol": -1.09}, "core's_part_of_a_in_HSE06_MHz": 3.06, "axial_b_MHz": {"HSE06": -3.89, "DD-PBE0": -2.94, "r²SCAN": -5.57, "PBEsol": -6.23}, "principal_values_in_HSE06_MHz": [-9.97, 1.79, 1.6], "axis_of_b_in_HSE06": "-0.38 0.20 0.90", "quadrupole_coupling_eQVzz/h_MHz": {"HSE06": -7.52, "DD-PBE0": -7.68, "r²SCAN": -7.0, "PBEsol": -6.76}, "η_in_HSE06": 0.44}, {"nucleus": "⁷³Ge", "count": 2, "place_Å": "2.70 -0.36 -2.01", "from_the_nearest_atom_with_the_most_spin_Å": 1.86, "neighbours": "4 O at 1.71 to 1.86 Å", "spin_on_each_atom": {"HSE06": -0.011, "DD-PBE0": -0.01, "r²SCAN": -0.013, "PBEsol": -0.009}, "spin_in_its_sphere_in_HSE06": {"s": -0.004, "p": -0.012}, "isotropic_a_MHz": {"HSE06": 5.78, "DD-PBE0": 5.63, "r²SCAN": 6.01, "PBEsol": 5.72}, "axial_b_MHz": {"HSE06": 0.18, "DD-PBE0": 0.2, "r²SCAN": 0.19, "PBEsol": 0.14}, "principal_values_in_HSE06_MHz": [6.15, 5.74, 5.46], "axis_of_b_in_HSE06": "-0.53 0.47 0.70", "quadrupole_coupling_eQVzz/h_MHz": {"HSE06": -59.2, "DD-PBE0": -63.2, "r²SCAN": -49.8, "PBEsol": -40.9}, "η_in_HSE06": 0.19}, {"nucleus": "⁷³Ge", "count": 2, "place_Å": "-2.44 -0.26 -1.93", "from_the_nearest_atom_with_the_most_spin_Å": 3.76, "neighbours": "4 O at 1.72 to 1.75 Å", "spin_on_each_atom": {"HSE06": 0.0, "DD-PBE0": 0.0, "r²SCAN": -0.001, "PBEsol": -0.001}, "spin_in_its_sphere_in_HSE06": {"s": -0.001, "d": 0.001}, "isotropic_a_MHz": {"HSE06": 1.01, "DD-PBE0": 0.68, "r²SCAN": 2.01, "PBEsol": 2.25}, "axial_b_MHz": {"HSE06": -0.07, "DD-PBE0": -0.06, "r²SCAN": -0.08, "PBEsol": -0.09}, "principal_values_in_HSE06_MHz": [1.1, 1.06, 0.87], "axis_of_b_in_HSE06": "0.85 0.00 0.53", "quadrupole_coupling_eQVzz/h_MHz": {"HSE06": 11.2, "DD-PBE0": 12.0, "r²SCAN": 10.0, "PBEsol": 9.77}, "η_in_HSE06": 0.43}, {"nucleus": "⁷³Ge", "count": 2, "place_Å": "3.48 2.14 -3.78", "from_the_nearest_atom_with_the_most_spin_Å": 4.02, "neighbours": "4 O at 1.73 to 1.76 Å", "spin_on_each_atom": {"HSE06": 0.0, "DD-PBE0": 0.0, "r²SCAN": -0.001, "PBEsol": -0.001}, "isotropic_a_MHz": {"HSE06": 0.7, "DD-PBE0": 0.49, "r²SCAN": 1.22, "PBEsol": 1.15}, "axial_b_MHz": {"HSE06": -0.04, "DD-PBE0": -0.04, "r²SCAN": -0.03, "PBEsol": -0.03}, "principal_values_in_HSE06_MHz": [0.75, 0.73, 0.63], "quadrupole_coupling_eQVzz/h_MHz": {"HSE06": -16.6, "DD-PBE0": -17.0, "r²SCAN": -15.4, "PBEsol": -14.2}, "η_in_HSE06": 0.55}], "agreement_between_methods": {"about": "Each is against HSE06. The overlap is 1 − Σ|s − s′|/Σ(|s| + |s′|) over all atoms, and is 1 where their spins are the same. The counts and the mean are over the shells above that have a principal value of 5 MHz or more in HSE06, and the mean is of the changes' sizes, in the principal value whose axis lies nearest to that of HSE06's largest.", "DD-PBE0": {"overlap_of_the_atoms'_spins": 0.95, "shells_with_the_same_sign_of_a": "5 of 5", "same_strongest_shell": true, "mean_change_in_the_largest_principal_value_percent": 10}, "r²SCAN": {"overlap_of_the_atoms'_spins": 0.87, "shells_with_the_same_sign_of_a": "5 of 5", "same_strongest_shell": true, "mean_change_in_the_largest_principal_value_percent": 27}, "PBEsol": {"overlap_of_the_atoms'_spins": 0.72, "shells_with_the_same_sign_of_a": "5 of 5", "same_strongest_shell": true, "mean_change_in_the_largest_principal_value_percent": 35}}, "host_crystal": {"space_group": "P3_121", "primitive_cell_Å": ["4.9873 0.0000 0.0000", "-2.4936 4.3191 0.0000", "0.0000 0.0000 5.6746"], "supercell_matrix": [[0, 1, -2], [2, -1, 0], [-3, -2, 0]], "nearest_image_Å": 12.4}, "run_times": ["a rough start in PBEsol or PBEsol+U, an HSE06 relaxation, and the couplings in HSE06 and then in the three other methods, in VASP (126 atoms): 5,950 s on 16 vCPUs (AMD EPYC)."]}